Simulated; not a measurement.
{"formula": "Mo5Ge3C", "space_group": "P6_3/mcm", "property": "optical response and colour of a metal", "method": {"name": "r²SCAN", "program": "dft", "known_error": "In our tests on 21 metals, its reflectance near 633 nm missed the measured one by 4 percentage points in the median, but by 19 to 28 in copper, TiN and AuAl₂, and in an earlier test by 38 in VN."}, "notes": ["The spectrum is that of independent particles, without local fields or spin–orbit coupling. The free electrons' damping isn't calculated, but taken as 0.1 eV. The transitions between bands are smeared by 0.1 eV, and their lifetimes, which would smooth peaks and dips, are left out.", "A reflectance is a flat surface's at normal incidence, and the colour is that of its mirror reflection in daylight. They and ε are means over polarisations. The film is free-standing and has that mean ε, and the sunlight is AM1.5G. The sphere is far smaller than the wavelength, and a value for a range is a mean over photon energy.", "The lowest plasmon is taken as the first energy at which ε₁ rises through zero with an ε₂ under 2, or under 5 if that zero is sharp. The strongest peak of energy loss can lie far higher. Over 8 eV ε₁ often grazes zero, so the plasmon can be many eV wide, and another zero could have counted. Its energy hasn't been tested against measurement."], "structure": {"cell": {"a": 7.413, "c": 5.303}, "sites": [["Mo", "4d", "1/3", "2/3", 0], ["Mo", "6g", 0.2267, 0, 0.25], ["Ge", "6g", 0.5965, 0, 0.25], ["C", "2b", 0, 0, 0]], "relaxed_in": "r²SCAN", "starting_structure": "a calculated one from the Materials Project"}, "values": {"unscreened_plasma_energy_of_free_electrons_eV": 3.18, "least_unscreened_plasma_energy_over_polarisations_eV": 2.45, "polarisation_of_plasmon_and_onset": "along c", "lowest_plasmon_eV": 22.27, "interband_onset_eV": null, "reflectance_percent": {"450 nm": 47, "550 nm": 50, "633 nm": 55, "650 nm": 56}, "permittivity_at_633_nm": {"ε1": -0.05, "ε2": 21}, "interband_ε2": {"0.5 eV": 104, "0.75 eV": 59, "1 eV": 40, "1.25 eV": 36, "1.5 eV": 30, "2 eV": 20, "3 eV": 18, "5 eV": 12}, "plasmonic_quality_−ε1/ε2_at_633_nm": 0.0, "colour_CIELAB": {"L*": 77, "a*": 2, "b*": 3, "C*": 4}, "sunlight_absorbed_by_an_opaque_piece_percent": 41, "daylight_through_a_10_nm_film_percent": 24, "width_of_hyperbolic_range_eV": 0.0, "absorption_of_a_small_sphere_in_water_um2_per_um3": {"400 to 700 nm": 13, "700 to 1350 nm": 4.4}, "mean_interband_ε2_from_800_to_2500_nm": 48}, "ground_state": {"method": "r²SCAN", "program": "dft", "energy_above_hull_meV_per_atom": 78, "magnetic_order": "none"}, "notes_on_the_results": {"notes": ["The DFT code found the electrons' ground state again for the spectrum, with its own PAW datasets, at the structure that an earlier build had relaxed. The spectrum's ε₁ includes, at each photon energy, the part from the empty bands above those that are summed, and from the atoms' cores where their datasets allow that.", "The free electrons' plasma energy is 3.18 eV (2.5 across c and 4.3 along c). The plasmon is given for light polarised along c, where the crystal conducts best. That polarisation's ε₁ first rises through zero at 2.18 eV, but with an ε₂ of 15 that is too damped to count as a plasmon. The lowest zero that is sharp, or has little loss, is the plasmon at 22.27 eV.", "For light polarised along c, the ε₂ of the transitions between bands is already over 1 at 0.3 eV, the lowest energy that is looked at, so no onset is given. A clear window, in which it stays under 1 just above the plasmon, is looked for only where the plasmon lies under 5 eV.", "At 633 nm, by axis, ε is 2.3 + 21i across c and −4.7 + 19i along c. Depending on the polarisation, it reflects 53% across c and 58% along c, a contrast of 5 points.", "The absorption of a small sphere of it in water has no strong, clear peak between 0.5 and 5 eV, but rises to 37 μm² per μm³ by 5 eV. The sphere's plasmon needs ε₁ near −3.5 and a small ε₂.", "From 1.34 eV to 1.74 eV, ε₁ is negative for one polarisation and positive for another, and that is the widest of several such stretches. But to count as hyperbolic it has to be larger in size than ε₂ in both, and no such range is 0.05 eV wide. Within that stretch it comes nearest at 1.56 eV, where ε is 2.6 + 29i across c and −9.5 + 28i along c.", "ε₁ only grazes zero at the plasmon of 22.27 eV, so a small change in ε₁ would remove that crossing. At energies just above the plasmon it stays under 0.03, and it turns negative again at 22.49 eV. Its widest positive stretch after that is from 22.74 eV to the spectrum's end, at 24.00 eV."]}, "run_times": {"this_property": ["r²SCAN single point with independent-particle optics (18 atoms, 288 k-points, 132 empty bands, k·p interpolation between the k-points): 35 s on 16 vCPUs (Intel Xeon)."]}}